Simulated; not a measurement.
{"material": "amorphous SiO₂/largely crystalline HfO₂ with an oxide layer of 75% Dy and 25% Sc", "family": "dipole layers between amorphous silica and largely crystalline hafnia", "design": {"dopant": "Sc", "codopant": "Dy", "share": 75}, "added_cations_1e14_per_cm2": {"Dy": 5.44, "Sc": 1.81}, "method": "Learned potentials made this structure. NEP89 quenched the two films, and PET-MAD relaxed them, and then, with every mass set to 25 u, melted the middle of the stack at 5000 K, held it at 3200 K for 4.5 ps, cooled it to 1400 K in 9 ps and then to 100 K, and relaxed it. r²SCAN in our DFT code at 500 eV (PAW, Γ point, dipole correction) then relaxed it for up to 12 steps, towards 0.12 eV/Å. Atoms tagged 0 stayed where the potentials put them, and those tagged 2 moved as one body. The undoped stacks' and crystalline oxides' values were calculated beforehand in our DFT code, with the same PAW files. A threshold shift is the vacuum step of a blank, which is the same stack with a layer of HfO₂, less this stack's. The learned potential is poor for open 4f shells, so it melted Y in place of Dy, and only the DFT relaxation tells the two apart. There Dy is trivalent, with its 4f electrons held in the core, so their levels are left out of the gap.", "check_against_measurements": "This method missed its check: for six elements, differences between mean shifts were 0.32 V off, where 0.25 was allowed and predicting no change gives 0.44. That supports a large change's direction, and not its size. The other quantities are unchecked. Measured with Dy alone, in other stacks: about −0.25 V from a 1 nm cap, of which an unknown share reached the interface (Van Elshocht et al., Journal of Vacuum Science and Technology B 27, 209, 2009). Measured with Sc alone, in other stacks: −0.05 V for a whole film of its oxide, with fixed charge taken out (Adachi et al., ECS Transactions 11(4), 157, 2007).", "limits": "There is no silicon channel, gate metal or fixed charge, and the layer was put at the interface by hand. The potentials have no explicit long-range electrostatics. PET-MAD's energies favour large dipoles more than r²SCAN's do, so it probably exaggerates differences between layers. The slab's free faces can set its gap. The melt's height is fixed by an assumed volume for each oxide, which the added thickness mostly repeats.", "note": "This is one small glass. Its step scatters from glass to glass by 0.6 to 1.2 V, depending on the layer, so only the mean of many is a prediction. A state's shares are as our DFT code divides it among the atoms, and another division would give other shares.", "caution": "Some of these results are doubtful; see the notes after them.", "zero_of_the_shifts": "The blank only adds HfO₂ to HfO₂, which should shift nothing, yet its vacuum step lies 0.26 ± 0.05 V from that of the stack with no layer, for an unknown cause. So the zero of these shifts is unsure by about that much, and those from the blank were mostly more negative than the measured ones.", "threshold_shift_of_all_cells_V": {"mean": -0.432, "standard_error": 0.078, "cells": 127, "mean_from_the_stack_with_no_layer": -0.169}, "r2SCAN": {"vacuum_step_hafnia_less_silica_eV": -1.476, "slab_gap_eV": 4.322, "highest_filled_state_shares": {"Si": 0.01, "O": 0.94, "Hf": 0.01, "Dy": 0.04, "Sc": 0.0}, "lowest_empty_state_shares": {"Si": 0.0, "O": 0.4, "Hf": 0.6, "Dy": 0.0, "Sc": 0.0}, "threshold_shift_V": -0.546, "largest_force_left_eV_per_angstrom": 0.31, "dopants": {"Dy": {"effective_coordination_number": 5.42, "oxygen_bond_angstrom": 2.297, "share_of_its_oxygens_on_Si": 0.45, "share_of_its_oxygens_on_Hf": 0.45}, "Sc": {"effective_coordination_number": 4.28, "oxygen_bond_angstrom": 2.011, "share_of_its_oxygens_on_Si": 0.38, "share_of_its_oxygens_on_Hf": 0.5}}, "Si_O_Si_bridges": 43, "oxygens_on_one_Si": 10, "O_O_bonds": 0}, "structure_from_the_learned_potentials": {"cell_angstrom": [10.5, 10.5, 29.0], "elements": "Si O Si O Si O Si Si O O O Si O Si O O O Si O O O O Si O Si O O O O Si O O O O O O Si Si Si Si Si O O O O O Si O O O O O O O O O Si O O O Si Si O O O Si O Si O O Si Si O O Hf Hf O O Hf O Hf O O O O Hf Hf O Hf O Hf O O Hf O O O O O Hf O Hf O O O O Hf O O O O Hf O O Hf O O Hf Hf O O Hf O Hf Hf O Hf O O O Hf O O O Hf O O O O O O Hf Hf O Dy Dy O Sc O O O Dy O O O Dy O Dy O O Dy O Sc O", "tags": "01010000111111011111110110011001001011101000011110000010000101001101001012122112212112211222111221112121111122121111221112221212122122122212122211111111111111111111", "positions_angstrom": [[3.743, 9.258, 7.344], [5.418, 4.249, 10.485], [0.996, 9.025, 6.502], [3.639, 2.423, 11.126], [5.669, 6.847, 7.51], [3.729, 0.395, 7.558], [1.188, 6.043, 6.183], [9.689, 3.949, 5.952], [4.518, 1.393, 16.087], [10.077, 7.35, 14.424], [3.443, 2.942, 13.858], [8.732, 1.233, 9.391], [1.37, 9.099, 13.618], [1.764, 5.428, 10.432], [6.398, 7.084, 8.935], [8.819, 1.248, 12.758], [7.089, 3.23, 12.258], [8.437, 9.315, 11.31], [0.36, 4.694, 9.986], [8.961, 10.443, 10.287], [5.604, 5.092, 13.067], [1.845, 5.483, 12.026], [3.985, 4.706, 6.304], [9.523, 3.71, 12.866], [3.616, 1.85, 12.646], [5.349, 4.508, 5.379], [6.988, 3.467, 7.212], [8.868, 2.51, 10.42], [3.838, 8.958, 12.924], [10.188, 5.199, 8.617], [9.614, 4.097, 7.579], [5.038, 1.204, 13.086], [8.946, 6.193, 8.902], [3.477, 3.138, 6.543], [1.602, 6.987, 9.941], [4.702, 2.614, 8.625], [6.352, 4.63, 11.732], [8.686, 0.89, 14.349], [4.143, 3.434, 9.956], [4.295, 1.884, 7.24], [9.624, 3.697, 14.529], [2.595, 9.152, 6.195], [4.532, 5.652, 7.555], [8.241, 4.316, 5.246], [0.747, 9.041, 8.113], [2.95, 4.532, 9.735], [10.254, 8.841, 13.773], [8.258, 8.037, 10.395], [9.665, 8.914, 12.297], [8.18, 1.117, 6.208], [0.695, 7.567, 5.836], [9.844, 1.242, 8.218], [0.072, 10.287, 6.014], [0.232, 5.026, 5.366], [1.858, 9.34, 10.871], [2.716, 5.594, 5.779], [6.854, 4.629, 6.061], [5.634, 1.477, 6.428], [7.288, 1.22, 8.619], [8.579, 4.752, 15.156], [9.772, 1.103, 6.566], [8.61, 2.674, 12.005], [5.046, 8.304, 7.007], [3.22, 8.6, 8.737], [7.412, 5.663, 11.054], [7.71, 6.684, 9.813], [6.85, 6.189, 6.571], [1.762, 8.512, 9.425], [0.929, 5.877, 7.794], [10.278, 2.436, 5.768], [2.436, 9.586, 12.405], [7.044, 1.832, 7.123], [3.935, 1.326, 19.973], [3.017, 3.086, 21.741], [5.244, 1.308, 18.062], [1.768, 6.578, 23.327], [5.871, 4.832, 23.751], [9.388, 4.907, 20.029], [2.819, 9.947, 19.717], [0.621, 4.828, 23.754], [1.768, 3.08, 23.327], [6.482, 2.98, 17.824], [8.266, 3.079, 21.742], [9.31, 1.343, 19.964], [1.208, 2.676, 18.873], [9.68, 8.328, 22.223], [7.018, 3.08, 23.328], [1.641, 8.31, 19.995], [2.941, 3.206, 19.707], [0.624, 8.328, 23.748], [4.43, 8.332, 22.223], [5.545, 10.082, 21.938], [4.241, 4.824, 20.028], [5.374, 4.773, 17.998], [3.925, 3.145, 17.978], [0.623, 1.33, 23.75], [8.265, 6.583, 21.741], [1.675, 4.805, 20.076], [1.348, 8.566, 16.778], [5.242, 8.295, 18.042], [3.064, 4.834, 23.699], [7.994, 6.629, 19.495], [0.294, 6.576, 21.938], [6.424, 6.613, 17.525], [4.181, 8.309, 19.944], [6.605, 7.719, 14.664], [7.88, 10.098, 19.506], [9.348, 8.362, 20.1], [0.296, 3.08, 21.937], [3.015, 10.079, 21.74], [9.512, 10.008, 14.668], [9.681, 4.828, 22.224], [5.016, 4.604, 15.94], [6.908, 4.876, 19.449], [10.458, 1.309, 17.961], [9.353, 2.177, 15.116], [8.315, 1.334, 23.699], [1.767, 10.078, 23.324], [0.155, 8.484, 18.498], [1.097, 10.433, 18.892], [6.35, 10.049, 17.893], [9.681, 1.331, 22.224], [5.873, 1.33, 23.753], [7.017, 6.581, 23.326], [7.939, 3.026, 19.484], [3.065, 8.33, 23.698], [2.684, 6.551, 19.742], [3.065, 1.332, 23.692], [6.828, 8.263, 19.586], [8.312, 4.831, 23.696], [4.43, 4.832, 22.224], [9.355, 3.133, 17.991], [8.316, 8.331, 23.699], [8.265, 10.082, 21.742], [0.334, 4.573, 18.556], [5.544, 3.081, 21.939], [3.016, 6.581, 21.741], [5.874, 8.333, 23.75], [2.609, 6.25, 14.795], [0.292, 10.079, 21.938], [9.238, 10.079, 17.958], [4.433, 1.33, 22.222], [7.019, 10.081, 23.328], [5.544, 6.582, 21.936], [5.69, 2.7, 14.624], [8.2, 6.784, 15.778], [6.753, 1.321, 19.679], [2.306, 6.745, 16.688], [2.455, 0.706, 12.688], [4.174, 8.205, 16.176], [3.831, 6.454, 18.065], [5.856, 9.68, 13.683], [0.676, 4.107, 14.727], [1.379, 1.293, 16.455], [7.133, 0.821, 14.761], [2.57, 3.119, 15.923], [1.046, 6.588, 18.442], [2.766, 10.017, 15.999], [3.801, 10.082, 17.982], [1.682, 4.729, 17.046], [4.828, 6.415, 14.609], [9.119, 7.0, 17.839], [1.06, 5.826, 13.734], [7.094, 9.647, 12.074]]}, "structure_after_r2SCAN": {"cell_angstrom": [10.5, 10.5, 29.0], "elements": "Si O Si O Si O Si Si O O O Si O Si O O O Si O O O O Si O Si O O O O Si O O O O O O Si Si Si Si Si O O O O O Si O O O O O O O O O Si O O O Si Si O O O Si O Si O O Si Si O O Hf Hf O O Hf O Hf O O O O Hf Hf O Hf O Hf O O Hf O O O O O Hf O Hf O O O O Hf O O O O Hf O O Hf O O Hf Hf O O Hf O Hf Hf O Hf O O O Hf O O O Hf O O O O O O Hf Hf O Dy Dy O Sc O O O Dy O O O Dy O Dy O O Dy O Sc O", "tags": "01010000111111011111110110011001001011101000011110000010000101001101001012122112212112211222111221112121111122121111221112221212122122122212122211111111111111111111", "positions_angstrom": [[3.743, 9.258, 7.344], [5.416, 4.238, 10.399], [0.996, 9.025, 6.502], [3.501, 2.427, 10.968], [5.669, 6.847, 7.51], [3.729, 0.395, 7.558], [1.188, 6.043, 6.183], [9.689, 3.949, 5.952], [4.38, 2.045, 15.731], [10.016, 7.494, 14.372], [3.25, 3.242, 13.54], [8.73, 1.268, 9.379], [1.326, 9.214, 13.497], [1.788, 5.474, 10.37], [6.398, 7.084, 8.935], [8.906, 1.389, 12.707], [7.146, 3.309, 12.173], [8.366, 9.388, 11.313], [0.379, 4.716, 9.982], [8.934, 10.506, 10.304], [5.546, 5.097, 12.905], [1.916, 5.514, 11.955], [3.985, 4.706, 6.304], [9.58, 3.836, 12.77], [3.585, 2.034, 12.537], [5.349, 4.508, 5.379], [6.988, 3.467, 7.212], [8.908, 2.593, 10.336], [3.796, 8.886, 12.689], [10.188, 5.199, 8.617], [9.614, 4.097, 7.579], [5.05, 1.542, 12.983], [8.946, 6.193, 8.902], [3.477, 3.138, 6.543], [1.569, 7.049, 9.949], [4.702, 2.614, 8.625], [6.366, 4.651, 11.609], [8.652, 1.054, 14.282], [4.106, 3.466, 9.886], [4.295, 1.884, 7.24], [9.41, 3.899, 14.435], [2.595, 9.152, 6.195], [4.532, 5.652, 7.555], [8.241, 4.316, 5.246], [0.747, 9.041, 8.113], [2.968, 4.612, 9.636], [10.215, 8.985, 13.719], [8.191, 8.112, 10.378], [9.627, 8.954, 12.243], [8.18, 1.117, 6.208], [0.695, 7.567, 5.836], [9.844, 1.242, 8.218], [0.072, 10.287, 6.014], [0.232, 5.026, 5.366], [1.816, 9.471, 10.79], [2.716, 5.594, 5.779], [6.854, 4.629, 6.061], [5.634, 1.477, 6.428], [7.288, 1.22, 8.619], [8.096, 4.747, 14.789], [9.772, 1.103, 6.566], [8.671, 2.777, 11.916], [5.046, 8.304, 7.007], [3.22, 8.6, 8.737], [7.431, 5.709, 11.02], [7.723, 6.737, 9.791], [6.85, 6.189, 6.571], [1.751, 8.559, 9.403], [0.929, 5.877, 7.794], [10.278, 2.436, 5.768], [2.426, 9.635, 12.307], [7.044, 1.832, 7.123], [3.63, 2.009, 19.482], [2.721, 3.786, 21.194], [5.012, 1.963, 17.701], [1.472, 7.278, 22.781], [5.575, 5.533, 23.204], [9.11, 5.582, 19.512], [2.526, 10.618, 19.188], [0.325, 5.529, 23.207], [1.472, 3.78, 22.78], [6.292, 3.647, 17.305], [7.97, 3.78, 21.195], [9.046, 2.026, 19.4], [0.884, 3.312, 18.469], [9.384, 9.028, 21.676], [6.722, 3.781, 22.781], [1.345, 8.972, 19.434], [2.616, 3.923, 19.172], [0.328, 9.029, 23.201], [4.134, 9.032, 21.676], [5.249, 10.782, 21.391], [3.933, 5.581, 19.439], [5.126, 5.416, 17.562], [3.778, 3.745, 17.572], [0.327, 2.031, 23.204], [7.969, 7.284, 21.194], [1.373, 5.521, 19.646], [1.271, 9.218, 16.329], [5.027, 9.006, 17.53], [2.768, 5.534, 23.153], [7.694, 7.303, 18.964], [-0.002, 7.277, 21.391], [6.214, 7.205, 17.145], [3.891, 8.99, 19.462], [6.441, 7.849, 14.226], [7.657, 10.787, 18.969], [9.072, 9.058, 19.534], [0.0, 3.781, 21.39], [2.719, 10.78, 21.193], [9.492, 10.178, 14.581], [9.385, 5.529, 21.678], [4.802, 5.178, 15.518], [6.63, 5.506, 19.016], [10.237, 1.998, 17.362], [9.336, 2.356, 15.082], [8.019, 2.034, 23.152], [1.471, 10.779, 22.778], [-0.108, 9.171, 17.928], [0.812, 11.094, 18.352], [6.165, 10.758, 17.441], [9.385, 2.031, 21.677], [5.577, 2.031, 23.206], [6.721, 7.282, 22.78], [7.707, 3.7, 18.956], [2.769, 9.031, 23.151], [2.414, 7.247, 19.185], [2.769, 2.033, 23.146], [6.558, 8.953, 19.071], [8.016, 5.532, 23.149], [4.134, 5.532, 21.677], [9.129, 3.857, 17.447], [8.02, 9.031, 23.153], [7.969, 10.782, 21.195], [0.077, 5.241, 18.104], [5.248, 3.781, 21.392], [2.72, 7.281, 21.194], [5.578, 9.034, 23.203], [2.412, 6.485, 14.459], [-0.004, 10.78, 21.391], [8.999, 10.77, 17.398], [4.137, 2.031, 21.675], [6.723, 10.781, 22.782], [5.248, 7.283, 21.389], [5.741, 3.228, 14.422], [7.877, 6.903, 15.414], [6.498, 2.024, 19.236], [1.949, 7.274, 16.216], [2.576, 0.728, 12.768], [4.396, 9.22, 15.538], [3.567, 7.33, 17.453], [5.737, 9.995, 13.734], [0.318, 4.579, 14.812], [1.357, 1.968, 16.067], [7.105, 1.085, 14.651], [2.586, 3.762, 15.581], [0.72, 7.238, 17.895], [2.656, 10.731, 15.5], [3.606, 10.73, 17.522], [1.752, 5.306, 16.909], [4.569, 6.788, 13.896], [8.834, 7.593, 17.311], [0.839, 5.992, 13.472], [7.089, 9.772, 12.141]]}, "notes_on_the_results": {"known_limit": "Where our DFT code holds a lanthanide's 4f shell in the core, it uses pslibrary's PAW files with an added f projector. That projector was set by agreement with VASP, so a repeat in VASP isn't wholly independent. "}, "run_times": ["melt and quench of 2 cells with the learned potential PET-MAD, 64 runs (164 atoms): 2,870 to 5,125 s each on 4 vCPUs (AMD EPYC).", "r²SCAN relaxation in our DFT code, 128 runs (164 atoms): 122 to 1,159 s each on 16 vCPUs (AMD EPYC, Intel Xeon).", "HSE06 single point in our DFT code, 4 runs (164 atoms): 461 to 818 s each on 16 vCPUs (AMD EPYC, Intel Xeon)."]}